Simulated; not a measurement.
{"material": "amorphous Sc₀.₈Ti₀.₂O₁.₆ on InP", "family": "amorphous insulators on silicon, germanium and other cubic channels", "design": {"channel": "InP", "host": "Sc", "guest": "Ti", "share": 0.2, "nitrogen": 0}, "what": "one periodic stack of amorphous Sc₀.₈Ti₀.₂O₁.₆ and InP(001), with two interfaces", "formula": "In48Sc44Ti11O100P40", "method": "A stack is periodic, with two abrupt interfaces on InP(001), and has no native oxide, interlayer, hydrogen or fixed charge. Both of the channel's faces end in In. The insulator has just enough extra anions to take the electrons of the faces' cut bonds. The insulator was melted and quenched between the faces by the learned potential PET-MAD, with every mass set to 25 u, under restraints that keep the channel whole, its back bonds free of anions, the anions apart and the film unpolarised. Then r²SCAN relaxed it for up to about eight steps at one k-point, with the channel's inner planes held, and lined up the two sides by the potentials at their atoms. The insulator's edges are medians over 6 cells of the glass alone, which PET-MAD quenched and r²SCAN relaxed. They are from PBE0 with 1/ε∞ of exact exchange, in one snapshot of PET-MAD's zero-point and 300 K vibrations. The channel's edges are HSE06's at r²SCAN's lattice, with the valence edge raised as spin–orbit coupling raises r²SCAN's. The code is our DFT code, but for the channel's lattice and spin–orbit shift and the glass's ε∞, which are VASP's.", "check_against_measurements": {"summary": "This method failed its check, against internal photoemission from one group on 12 channels and photoemission from seven groups on silicon. Between channels, a change in the insulator's conduction edge over the channel's valence edge was 0.68 eV off (root mean square), where 0.5 was allowed and predicting no change gives 0.70. A change of insulator was 0.69 eV off for electrons, against 0.64, and 0.87 for holes, against 0.92. Without silica, both were about twice as far off as predicting no change. Against internal photoemission, the conduction edges of insulators other than silica lay 0.5 eV too low on silicon, on average, and 0.5 eV too high on germanium. Barriers for holes were 0.7 eV too high on average, and Al₂O₃'s and HfO₂'s on silicon 0.9 to 2.3 eV too high. Nine of the alloy channels weren't compared, SiGe among them. The channel's gap, which the barrier for electrons subtracts, is unchecked, as are the density, the permittivity and the bonds.", "properties": {}}, "caveats": ["The potential feels no long-range field, and it sets where the ions near the interface end up, and so the interface's dipole. Melting eight pairs again in r²SCAN moved their mean barriers by up to 0.7 eV, and the standard errors leave that out.", "A stack has a gap if r²SCAN gives it over 0.3 eV at its one k-point. The others are averaged in, and the mean is unsound if they are the majority.", "By our own rule, a cell is partly crystallised if its cations' strongest Bragg peak is over half a perfect crystal's. Glassy ones have 0.15 to 0.4 of it, and some lie between.", "The hybrid's gaps of these glasses can miss those of real films by about 2 eV either way. Silica's is 9.9 eV against a measured 8.9 (Afanas'ev and Stesmans, 2000)."], "this_stack": {"electron_barrier_ev": 1.898, "hole_barrier_ev": 2.31, "r2scan_gap_at_one_k_point_ev": 1.745}, "mean_of_all_stacks": {"electron_barrier_ev": 2.219, "hole_barrier_ev": 1.988, "percent_with_a_gap": 100.0}, "partly_crystallised": false, "strongest_bragg_peak_of_the_cations": 0.186, "mean_atom_of_the_channel_faces": {"bonds_to_insulator_anions": 2.438, "bonds_to_insulator_cations": 0.125, "bonds_along_the_face": 0.0, "share_with_under_four_bonds": 0.0}, "largest_force_left_ev_angstrom": 0.202, "quench_ps": 14.1, "structure_from_learned_potential": {"lattice_angstrom": [[11.81, 0.0, 0.0], [0.0, 11.81, 0.0], [0.0, 0.0, 31.927]], "sites_fractional": [["In", 0.0128, 0.9903, 0.4598], ["In", 0.2372, 0.2101, 0.4744], ["In", 0.0066, 0.488, 0.4693], ["In", 0.2951, 0.7573, 0.4687], ["In", 0.4946, 0.9882, 0.4691], ["In", 0.7612, 0.2803, 0.4611], ["In", 0.5222, 0.5612, 0.4674], ["In", 0.7898, 0.7551, 0.4559], ["P", 0.1319, 0.3591, 0.4232], ["P", 0.3823, 0.1251, 0.4217], ["P", 0.1434, 0.8696, 0.4151], ["P", 0.3827, 0.6328, 0.4134], ["P", 0.6253, 0.3941, 0.4176], ["P", 0.879, 0.1305, 0.4217], ["P", 0.6329, 0.877, 0.4209], ["P", 0.8964, 0.6146, 0.4106], ["In", 0.0026, 0.2518, 0.3713], ["In", 0.2557, 0.0045, 0.3709], ["In", 0.0104, 0.7567, 0.369], ["In", 0.2483, 0.496, 0.3723], ["In", 0.5046, 0.2562, 0.373], ["In", 0.7522, 0.0057, 0.372], ["In", 0.5086, 0.7593, 0.3691], ["In", 0.7542, 0.5031, 0.3688], ["P", 0.125, 0.125, 0.3237], ["P", 0.375, 0.375, 0.3237], ["P", 0.125, 0.625, 0.3237], ["P", 0.375, 0.875, 0.3237], ["P", 0.625, 0.125, 0.3237], ["P", 0.875, 0.375, 0.3237], ["P", 0.625, 0.625, 0.3237], ["P", 0.875, 0.875, 0.3237], ["In", 0.0, 0.0, 0.2774], ["In", 0.25, 0.25, 0.2774], ["In", 0.0, 0.5, 0.2774], ["In", 0.25, 0.75, 0.2774], ["In", 0.5, 0.0, 0.2774], ["In", 0.75, 0.25, 0.2774], ["In", 0.5, 0.5, 0.2774], ["In", 0.75, 0.75, 0.2774], ["P", 0.125, 0.375, 0.2312], ["P", 0.375, 0.125, 0.2312], ["P", 0.125, 0.875, 0.2312], ["P", 0.375, 0.625, 0.2312], ["P", 0.625, 0.375, 0.2312], ["P", 0.875, 0.125, 0.2312], ["P", 0.625, 0.875, 0.2312], ["P", 0.875, 0.625, 0.2312], ["In", 0.0, 0.25, 0.185], ["In", 0.25, 0.0, 0.185], ["In", 0.0, 0.75, 0.185], ["In", 0.25, 0.5, 0.185], ["In", 0.5, 0.25, 0.185], ["In", 0.75, 0.0, 0.185], ["In", 0.5, 0.75, 0.185], ["In", 0.75, 0.5, 0.185], ["P", 0.125, 0.125, 0.1387], ["P", 0.375, 0.375, 0.1387], ["P", 0.125, 0.625, 0.1387], ["P", 0.375, 0.875, 0.1387], ["P", 0.625, 0.125, 0.1387], ["P", 0.875, 0.375, 0.1387], ["P", 0.625, 0.625, 0.1387], ["P", 0.875, 0.875, 0.1387], ["In", 0.9936, 0.0019, 0.0926], ["In", 0.2548, 0.2491, 0.0943], ["In", 0.9971, 0.5061, 0.0917], ["In", 0.2584, 0.7451, 0.0939], ["In", 0.5097, 0.9888, 0.09], ["In", 0.7479, 0.2518, 0.0919], ["In", 0.5022, 0.4993, 0.0907], ["In", 0.7457, 0.7592, 0.0874], ["P", 0.134, 0.3796, 0.0511], ["P", 0.3841, 0.1263, 0.0493], ["P", 0.1329, 0.8771, 0.0508], ["P", 0.3663, 0.6127, 0.0453], ["P", 0.6305, 0.3774, 0.0411], ["P", 0.8633, 0.1208, 0.0448], ["P", 0.6139, 0.8658, 0.035], ["P", 0.8817, 0.6355, 0.0415], ["In", 0.9971, 0.2581, 0.0112], ["In", 0.2272, 0.0304, 0.0085], ["In", 0.0528, 0.7275, 0.0018], ["In", 0.2537, 0.47, 0.9933], ["In", 0.5112, 0.2355, 0.9989], ["In", 0.7314, 0.012, 0.9915], ["In", 0.4645, 0.6954, 0.982], ["In", 0.765, 0.4975, 0.9947], ["Sc", 0.3185, 0.4997, 0.6274], ["O", 0.3674, 0.8983, 0.5023], ["Ti", 0.7062, 0.1083, 0.5557], ["O", 0.9148, 0.3955, 0.9835], ["O", 0.5012, 0.4672, 0.8018], ["Sc", 0.5919, 0.966, 0.6819], ["O", 0.3935, 0.823, 0.9438], ["O", 0.8839, 0.9809, 0.6289], ["Sc", 0.4923, 0.3095, 0.7754], ["Sc", 0.9658, 0.293, 0.7113], ["O", 0.3936, 0.6398, 0.5131], ["Sc", 0.2441, 0.2179, 0.9406], ["O", 0.6925, 0.246, 0.5216], ["Sc", 0.2317, 0.9051, 0.9175], ["Sc", 0.4616, 0.7958, 0.7492], ["O", 0.3783, 0.9137, 0.7808], ["O", 0.147, 0.0647, 0.4971], ["O", 0.1235, 0.7892, 0.805], ["Sc", 0.0738, 0.2805, 0.6252], ["O", 0.8081, 0.4968, 0.7358], ["O", 0.1386, 0.4893, 0.5157], ["O", 0.6175, 0.1317, 0.9599], ["O", 0.1696, 0.7874, 0.5122], ["O", 0.4922, 0.8202, 0.6877], ["O", 0.2637, 0.5807, 0.5759], ["Sc", 0.5406, 0.3323, 0.5425], ["Sc", 0.5381, 0.6552, 0.8255], ["O", 0.1265, 0.9199, 0.6579], ["O", 0.0267, 0.4098, 0.7564], ["Sc", 0.0099, 0.757, 0.5265], ["O", 0.1663, 0.2521, 0.7157], ["O", 0.2833, 0.038, 0.6996], ["O", 0.4794, 0.1497, 0.7998], ["O", 0.6552, 0.5869, 0.8684], ["Ti", 0.4985, 0.1881, 0.6514], ["O", 0.588, 0.7913, 0.7893], ["O", 0.931, 0.7364, 0.6507], ["O", 0.2807, 0.4597, 0.6909], ["Sc", 0.2455, 0.5928, 0.9078], ["O", 0.0266, 0.404, 0.6674], ["Sc", 0.5745, 0.7529, 0.6362], ["O", 0.0705, 0.6572, 0.729], ["O", 0.3788, 0.6721, 0.7887], ["O", 0.702, 0.6403, 0.6175], ["O", 0.0399, 0.9114, 0.5634], ["O", 0.6724, 0.6393, 0.4885], ["O", 0.9486, 0.046, 0.8189], ["Sc", 0.3718, 0.7176, 0.5712], ["Sc", 0.6093, 0.1943, 0.8988], ["Sc", 0.8119, 0.1341, 0.6505], ["O", 0.1287, 0.1666, 0.9837], ["Ti", 0.8615, 0.6674, 0.6061], ["O", 0.7299, 0.0545, 0.793], ["Sc", 0.4552, 0.4111, 0.9122], ["O", 0.3251, 0.0477, 0.574], ["Sc", 0.5844, 0.9826, 0.804], ["O", 0.7821, 0.2127, 0.5959], ["Sc", 0.3379, 0.5024, 0.8065], ["Sc", 0.1081, 0.3556, 0.8719], ["Ti", 0.7111, 0.3971, 0.7079], ["O", 0.7494, 0.2367, 0.8662], ["Sc", 0.7752, 0.4064, 0.8815], ["O", 0.1935, 0.4148, 0.8224], ["O", 0.2039, 0.3812, 0.6029], ["O", 0.2092, 0.198, 0.8798], ["O", 0.3734, 0.291, 0.6485], ["Sc", 0.8726, 0.2109, 0.8231], ["O", 0.1262, 0.5938, 0.968], ["O", 0.5557, 0.0091, 0.7402], ["O", 0.9958, 0.3375, 0.5756], ["O", 0.4398, 0.2189, 0.717], ["O", 0.981, 0.1742, 0.6654], ["Sc", 0.8596, 0.8753, 0.6807], ["O", 0.4477, 0.249, 0.8849], ["O", 0.4649, 0.4182, 0.4984], ["Sc", 0.4958, 0.0005, 0.5777], ["O", 0.842, 0.7849, 0.568], ["Sc", 0.3753, 0.1222, 0.8512], ["O", 0.088, 0.5503, 0.8836], ["O", 0.6556, 0.8014, 0.9132], ["O", 0.0844, 0.8475, 0.954], ["O", 0.2571, 0.8354, 0.5956], ["O", 0.3807, 0.3183, 0.9639], ["O", 0.0314, 0.6699, 0.5823], ["O", 0.1759, 0.6176, 0.6485], ["Sc", 0.2788, 0.9832, 0.6346], ["O", 0.4606, 0.624, 0.6217], ["O", 0.6369, 0.1474, 0.6747], ["O", 0.9335, 0.7771, 0.89], ["O", 0.6686, 0.4427, 0.5599], ["O", 0.871, 0.196, 0.7596], ["O", 0.5362, 0.0269, 0.8679], ["O", 0.456, 0.0389, 0.6454], ["Ti", 0.9087, 0.492, 0.7798], ["Sc", 0.3699, 0.0695, 0.7513], ["Sc", 0.8329, 0.3464, 0.5633], ["O", 0.8541, 0.9655, 0.9487], ["Ti", 0.3084, 0.3104, 0.7037], ["O", 0.9149, 0.8574, 0.4855], ["O", 0.3025, 0.2828, 0.5289], ["O", 0.2119, 0.7451, 0.8809], ["Sc", 0.0499, 0.6981, 0.8574], ["O", 0.0452, 0.0526, 0.7428], ["O", 0.8543, 0.4039, 0.4985], ["Ti", 0.9119, 0.0233, 0.7639], ["O", 0.6606, 0.0232, 0.5999], ["O", 0.6175, 0.6107, 0.9624], ["Sc", 0.9961, 0.4821, 0.9377], ["O", 0.6459, 0.3094, 0.7487], ["O", 0.4397, 0.4277, 0.5825], ["O", 0.835, 0.0405, 0.5385], ["O", 0.3702, 0.5487, 0.9504], ["O", 0.5043, 0.2043, 0.592], ["Sc", 0.1199, 0.0735, 0.6878], ["O", 0.4536, 0.772, 0.8584], ["O", 0.7036, 0.845, 0.6661], ["O", 0.3278, 0.3578, 0.7622], ["O", 0.2885, 0.0444, 0.9471], ["O", 0.622, 0.3682, 0.9147], ["O", 0.9426, 0.3719, 0.8938], ["Sc", 0.1668, 0.2902, 0.7825], ["O", 0.8046, 0.0301, 0.7081], ["Sc", 0.2169, 0.9437, 0.5373], ["O", 0.292, 0.9639, 0.8614], ["O", 0.1908, 0.1466, 0.6275], ["O", 0.8711, 0.5232, 0.5804], ["O", 0.9237, 0.6244, 0.5031], ["Sc", 0.3029, 0.813, 0.8276], ["O", 0.9512, 0.6362, 0.8031], ["Sc", 0.5088, 0.8766, 0.9011], ["O", 0.0762, 0.9851, 0.8915], ["Sc", 0.1149, 0.7655, 0.6273], ["Sc", 0.781, 0.5527, 0.5228], ["Sc", 0.7028, 0.1433, 0.7401], ["O", 0.8047, 0.2927, 0.6864], ["O", 0.1631, 0.3826, 0.9345], ["O", 0.6128, 0.4332, 0.6669], ["Sc", 0.3187, 0.4714, 0.5302], ["O", 0.9181, 0.8594, 0.7459], ["O", 0.8237, 0.5518, 0.9298], ["Ti", 0.8932, 0.9349, 0.5747], ["Ti", 0.9689, 0.9031, 0.9201], ["Sc", 0.1188, 0.0831, 0.8414], ["O", 0.0453, 0.24, 0.8269], ["Ti", 0.0164, 0.7473, 0.7669], ["Sc", 0.0854, 0.5017, 0.5739], ["O", 0.2496, 0.1349, 0.7983], ["O", 0.5745, 0.0482, 0.5239], ["Ti", 0.7, 0.6557, 0.9161], ["O", 0.843, 0.4063, 0.8184], ["Sc", 0.3108, 0.2312, 0.589], ["Sc", 0.1198, 0.525, 0.6941], ["O", 0.3631, 0.5153, 0.8698], ["O", 0.4996, 0.833, 0.589], ["Sc", 0.5878, 0.5064, 0.6115]]}, "structure_after_r2scan": {"lattice_angstrom": [[11.81, 0.0, 0.0], [0.0, 11.81, 0.0], [0.0, 0.0, 31.927]], "sites_fractional": [["In", 0.9981, 0.9883, 0.4591], ["In", 0.2239, 0.2054, 0.4734], ["In", 0.9861, 0.4845, 0.4684], ["In", 0.2752, 0.7538, 0.4678], ["In", 0.4777, 0.9805, 0.4693], ["In", 0.7435, 0.275, 0.4603], ["In", 0.5017, 0.5561, 0.4663], ["In", 0.7761, 0.7488, 0.4546], ["P", 0.1217, 0.3572, 0.4238], ["P", 0.3743, 0.1232, 0.422], ["P", 0.1337, 0.8705, 0.4152], ["P", 0.3697, 0.6336, 0.4124], ["P", 0.6134, 0.3937, 0.417], ["P", 0.8685, 0.1301, 0.4213], ["P", 0.6228, 0.8762, 0.4211], ["P", 0.8886, 0.6131, 0.4097], ["In", 0.9983, 0.2482, 0.3712], ["In", 0.252, 0.0014, 0.3709], ["In", 0.0065, 0.7534, 0.3687], ["In", 0.2422, 0.4906, 0.3723], ["In", 0.4996, 0.252, 0.3727], ["In", 0.7469, 0.0015, 0.3719], ["In", 0.5042, 0.7555, 0.3693], ["In", 0.7483, 0.4975, 0.3686], ["P", 0.125, 0.125, 0.3237], ["P", 0.375, 0.375, 0.3237], ["P", 0.125, 0.625, 0.3237], ["P", 0.375, 0.875, 0.3237], ["P", 0.625, 0.125, 0.3237], ["P", 0.875, 0.375, 0.3237], ["P", 0.625, 0.625, 0.3237], ["P", 0.875, 0.875, 0.3237], ["In", 0.0, 0.0, 0.2774], ["In", 0.25, 0.25, 0.2774], ["In", 0.0, 0.5, 0.2774], ["In", 0.25, 0.75, 0.2774], ["In", 0.5, 0.0, 0.2774], ["In", 0.75, 0.25, 0.2774], ["In", 0.5, 0.5, 0.2774], ["In", 0.75, 0.75, 0.2774], ["P", 0.125, 0.375, 0.2312], ["P", 0.375, 0.125, 0.2312], ["P", 0.125, 0.875, 0.2312], ["P", 0.375, 0.625, 0.2312], ["P", 0.625, 0.375, 0.2312], ["P", 0.875, 0.125, 0.2312], ["P", 0.625, 0.875, 0.2312], ["P", 0.875, 0.625, 0.2312], ["In", 0.0, 0.25, 0.185], ["In", 0.25, 0.0, 0.185], ["In", 0.0, 0.75, 0.185], ["In", 0.25, 0.5, 0.185], ["In", 0.5, 0.25, 0.185], ["In", 0.75, 0.0, 0.185], ["In", 0.5, 0.75, 0.185], ["In", 0.75, 0.5, 0.185], ["P", 0.125, 0.125, 0.1387], ["P", 0.375, 0.375, 0.1387], ["P", 0.125, 0.625, 0.1387], ["P", 0.375, 0.875, 0.1387], ["P", 0.625, 0.125, 0.1387], ["P", 0.875, 0.375, 0.1387], ["P", 0.625, 0.625, 0.1387], ["P", 0.875, 0.875, 0.1387], ["In", 0.9976, 0.9973, 0.0906], ["In", 0.2534, 0.2476, 0.0935], ["In", 0.9963, 0.5043, 0.0917], ["In", 0.2558, 0.748, 0.0932], ["In", 0.5072, 0.9898, 0.0911], ["In", 0.7501, 0.2498, 0.0909], ["In", 0.5046, 0.4963, 0.0928], ["In", 0.7449, 0.7601, 0.0885], ["P", 0.1281, 0.375, 0.0504], ["P", 0.3788, 0.1209, 0.0479], ["P", 0.1356, 0.8735, 0.0452], ["P", 0.3697, 0.6103, 0.0489], ["P", 0.6273, 0.3783, 0.0414], ["P", 0.8611, 0.1151, 0.0428], ["P", 0.6074, 0.8627, 0.0382], ["P", 0.8742, 0.6306, 0.0425], ["In", 0.9989, 0.2493, 0.0087], ["In", 0.2451, 0.0151, 1.0], ["In", 0.0369, 0.7223, 0.0019], ["In", 0.2558, 0.4788, 0.9992], ["In", 0.4927, 0.2501, 0.001], ["In", 0.7028, 0.0217, 0.9958], ["In", 0.4714, 0.6906, 0.9869], ["In", 0.7527, 0.5026, 0.9937], ["Sc", 0.2893, 0.4914, 0.6276], ["O", 0.3473, 0.8938, 0.5016], ["Ti", 0.6842, 0.103, 0.553], ["O", 0.9018, 0.3858, 0.9858], ["O", 0.4535, 0.4025, 0.8155], ["Sc", 0.5449, 0.9527, 0.6894], ["O", 0.397, 0.8309, 0.9624], ["O", 0.8532, 0.9708, 0.6292], ["Sc", 0.4484, 0.2824, 0.7751], ["Sc", 0.9282, 0.2896, 0.7078], ["O", 0.3699, 0.6336, 0.5137], ["Sc", 0.2272, 0.2266, 0.9367], ["O", 0.6669, 0.2395, 0.5198], ["Sc", 0.1543, 0.9118, 0.9106], ["Sc", 0.4332, 0.7995, 0.7575], ["O", 0.3017, 0.8883, 0.7767], ["O", 0.1307, 0.062, 0.4971], ["O", 0.0741, 0.7696, 0.8083], ["Sc", 0.0403, 0.2746, 0.6229], ["O", 0.7715, 0.4908, 0.7343], ["O", 0.1155, 0.4855, 0.5151], ["O", 0.5891, 0.1369, 0.9617], ["O", 0.1502, 0.7803, 0.5125], ["O", 0.4616, 0.7993, 0.6943], ["O", 0.2361, 0.5738, 0.5759], ["Sc", 0.5076, 0.3224, 0.5408], ["Sc", 0.5074, 0.7056, 0.8461], ["O", 0.0898, 0.9128, 0.6548], ["O", 0.9873, 0.4036, 0.7552], ["Sc", 0.9882, 0.7519, 0.5252], ["O", 0.1246, 0.2444, 0.7135], ["O", 0.2415, 0.0285, 0.6973], ["O", 0.419, 0.1299, 0.8027], ["O", 0.6432, 0.5868, 0.8685], ["Ti", 0.4602, 0.1751, 0.6548], ["O", 0.5482, 0.8246, 0.8053], ["O", 0.8948, 0.7285, 0.6498], ["O", 0.2421, 0.4492, 0.6891], ["Sc", 0.208, 0.5952, 0.9117], ["O", 0.9897, 0.3994, 0.6647], ["Sc", 0.5393, 0.7455, 0.6391], ["O", 0.0358, 0.6484, 0.7296], ["O", 0.3711, 0.6667, 0.7994], ["O", 0.6685, 0.6421, 0.6152], ["O", 0.0156, 0.905, 0.5629], ["O", 0.6512, 0.6372, 0.4862], ["O", 0.8993, 0.0352, 0.815], ["Sc", 0.3431, 0.712, 0.5714], ["Sc", 0.5662, 0.194, 0.9014], ["Sc", 0.7676, 0.1188, 0.6461], ["O", 0.1331, 0.1537, 0.9814], ["Ti", 0.8279, 0.6633, 0.6039], ["O", 0.6742, 0.0996, 0.7943], ["Sc", 0.4156, 0.4138, 0.9125], ["O", 0.2986, 0.0389, 0.5748], ["Sc", 0.5441, 0.0041, 0.81], ["O", 0.7587, 0.2094, 0.5941], ["Sc", 0.3168, 0.4891, 0.8121], ["Sc", 0.0701, 0.3411, 0.87], ["Ti", 0.6717, 0.3969, 0.7054], ["O", 0.7117, 0.2296, 0.8701], ["Sc", 0.7418, 0.4007, 0.883], ["O", 0.165, 0.4024, 0.8223], ["O", 0.1751, 0.3732, 0.6019], ["O", 0.1612, 0.1821, 0.8791], ["O", 0.3423, 0.2855, 0.6487], ["Sc", 0.8219, 0.1995, 0.8221], ["O", 0.1116, 0.5868, 0.9685], ["O", 0.4923, 0.9782, 0.7471], ["O", 0.9676, 0.3388, 0.5736], ["O", 0.3969, 0.1961, 0.7156], ["O", 0.942, 0.1692, 0.6627], ["Sc", 0.8228, 0.8649, 0.6801], ["O", 0.3841, 0.2408, 0.8951], ["O", 0.4405, 0.4138, 0.4966], ["Sc", 0.4722, 0.9987, 0.5801], ["O", 0.8142, 0.7824, 0.5657], ["Sc", 0.3195, 0.1149, 0.8563], ["O", 0.0512, 0.5457, 0.8837], ["O", 0.5941, 0.7854, 0.8992], ["O", 0.0205, 0.8413, 0.9521], ["O", 0.2271, 0.8258, 0.596], ["O", 0.3546, 0.3332, 0.9697], ["O", 0.0007, 0.6638, 0.5812], ["O", 0.1412, 0.6086, 0.6471], ["Sc", 0.2464, 0.9729, 0.6341], ["O", 0.4281, 0.6177, 0.6208], ["O", 0.5997, 0.1312, 0.6777], ["O", 0.855, 0.751, 0.8936], ["O", 0.638, 0.4364, 0.5567], ["O", 0.8484, 0.19, 0.7566], ["O", 0.4904, 0.0382, 0.8731], ["O", 0.4233, 0.0241, 0.6475], ["Ti", 0.8672, 0.4791, 0.7795], ["Sc", 0.3119, 0.0485, 0.7529], ["Sc", 0.8042, 0.3446, 0.5618], ["O", 0.7914, 0.9587, 0.9446], ["Ti", 0.2693, 0.299, 0.703], ["O", 0.9016, 0.8533, 0.4832], ["O", 0.2894, 0.2755, 0.5288], ["O", 0.1542, 0.7467, 0.8853], ["Sc", 0.9965, 0.6848, 0.8603], ["O", 0.0205, 0.0337, 0.7415], ["O", 0.8329, 0.3987, 0.4974], ["Ti", 0.8844, 0.0151, 0.7588], ["O", 0.6404, 0.0281, 0.6002], ["O", 0.6294, 0.6318, 0.9632], ["Sc", 0.9706, 0.4659, 0.9379], ["O", 0.5985, 0.3119, 0.7441], ["O", 0.4117, 0.4207, 0.5812], ["O", 0.8123, 0.0321, 0.5371], ["O", 0.3523, 0.5577, 0.9503], ["O", 0.469, 0.192, 0.5946], ["Sc", 0.0798, 0.0656, 0.6834], ["O", 0.3804, 0.7981, 0.8699], ["O", 0.6641, 0.846, 0.6675], ["O", 0.2923, 0.3483, 0.7588], ["O", 0.2741, 0.0179, 0.9342], ["O", 0.5787, 0.367, 0.9136], ["O", 0.91, 0.3598, 0.8933], ["Sc", 0.1254, 0.286, 0.7807], ["O", 0.7743, 0.0221, 0.7098], ["Sc", 0.1968, 0.9385, 0.5361], ["O", 0.2119, 0.9638, 0.8534], ["O", 0.157, 0.1398, 0.6262], ["O", 0.835, 0.5197, 0.5793], ["O", 0.8973, 0.6211, 0.5025], ["Sc", 0.2482, 0.8051, 0.8283], ["O", 0.904, 0.6231, 0.8032], ["Sc", 0.4579, 0.8937, 0.9117], ["O", 0.0034, 0.9716, 0.8876], ["Sc", 0.0833, 0.7582, 0.6256], ["Sc", 0.7544, 0.5462, 0.5203], ["Sc", 0.687, 0.1597, 0.7362], ["O", 0.7608, 0.2811, 0.6876], ["O", 0.1333, 0.3701, 0.9297], ["O", 0.581, 0.4361, 0.6633], ["Sc", 0.2951, 0.4691, 0.5291], ["O", 0.882, 0.8469, 0.7445], ["O", 0.8015, 0.5332, 0.9286], ["Ti", 0.8692, 0.9283, 0.5744], ["Ti", 0.9025, 0.8886, 0.9192], ["Sc", 0.0693, 0.0744, 0.8368], ["O", 0.0004, 0.2324, 0.8241], ["Ti", 0.9736, 0.7322, 0.7674], ["Sc", 0.062, 0.4977, 0.5735], ["O", 0.1984, 0.1311, 0.7956], ["O", 0.5508, 0.0406, 0.5252], ["Ti", 0.6987, 0.6685, 0.9104], ["O", 0.8011, 0.3908, 0.8173], ["Sc", 0.2824, 0.2235, 0.5889], ["Sc", 0.0844, 0.5177, 0.6927], ["O", 0.3206, 0.518, 0.8731], ["O", 0.4682, 0.8308, 0.5925], ["Sc", 0.5573, 0.505, 0.6071]]}, "definitions": "The barrier for holes is the channel's valence edge less the insulator's, and that for electrons is the insulator's conduction edge less the channel's. By our own rule, the glass's valence edge passes over one filled level for every 20 anions, which in oxides usually puts it 0.2 to 0.7 eV under the highest, and with nitrogen can put it further. Its conduction edge passes over up to as many empty levels that are spread over fewer than ten atoms.", "run_times": ["r²SCAN and HSE06 on the channel's crystal in our DFT code (8 atoms): 28 s on 16 vCPUs (AMD EPYC).", "melt, quench and vibrations of the glass with PET-MAD, 6 runs (104 atoms): 1,713 to 5,032 s each on 4 vCPUs (AMD EPYC).", "r²SCAN relaxation of the glass in our DFT code, 6 runs (104 atoms): 136 to 363 s each on 16 vCPUs (AMD EPYC).", "levels of the glass in our DFT code, once with HSE06 and twice with dielectric-dependent PBE0, 6 runs (104 atoms): 237 to 515 s each on 16 vCPUs (AMD EPYC, Intel Xeon).", "melt and quench of the insulator on the channel with PET-MAD, 10 runs (243 atoms): 676 to 1,397 s each on 16 vCPUs (AMD EPYC, Intel Xeon).", "r²SCAN relaxation of the stack in our DFT code, 10 runs (243 atoms): 240 to 429 s each on 16 vCPUs (AMD EPYC, Intel Xeon)."]}